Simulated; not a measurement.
{"formula": "Th(SO4)(TeO3)", "space_group": "P2_1/c", "property": "spin–orbit splittings at the band edges", "method": {"name": "r²SCAN with spin–orbit coupling", "program": "dft", "known_error": "In our tests on 11 semiconductors with no atom heavier than tellurium, r²SCAN's split-off energies were typically 5% under the measured ones (in Carrier and Wei, arXiv:cond-mat/0403409), while its gaps are usually too narrow, and its spin splittings have had only one test against measurement (Sakano et al., arXiv:1205.3005)."}, "notes": ["The bands, and so the gap, were made self-consistent with spin–orbit coupling, with no atom moved.", "The crystal has an inversion, which with time reversal keeps every level twofold, so no band's spins are split.", "Coordinates of k are in the reciprocal axes of the conventional cell.", "The remaining notes are on the crystal's structure and ground state.", "The gap in r²SCAN+rVV10 is typically 20 to 30% too narrow, by our tests."], "values": {"r²SCAN_gap_without_the_coupling_eV": 4.89, "r²SCAN_gap_with_the_coupling_eV": 4.81, "valence_top_at": "near k = (0.17, 0, −0.33)", "conduction_bottom_at": "near k = (0.23, 0, −0.29)", "valence_spin_splitting_meV": 0, "valence_spin_splitting_coefficient_α_eV_Å": 0, "conduction_spin_splitting_meV": 0, "conduction_spin_splitting_coefficient_α_eV_Å": 0}, "structure": {"cell": {"a": 7.453, "b": 13.799, "c": 5.649, "beta": 109.7}, "sites": [["Th", "4e", 0.0887, 0.1329, 0.4186], ["Te", "4e", 0.2424, 0.6266, 0.7728], ["S", "4e", 0.391, 0.1373, 0.1073], ["O", "4e", 0.0695, 0.7197, 0.8234], ["O", "4e", 0.0882, 0.585, 0.4598], ["O", "4e", 0.1386, 0.5412, 0.956], ["O", "4e", 0.2611, 0.218, 0.1331], ["O", "4e", 0.3217, 0.0977, 0.8508], ["O", "4e", 0.3705, 0.0646, 0.2922], ["O", "4e", 0.4144, 0.6728, 0.3246]], "relaxed_in": "r²SCAN+rVV10", "starting_structure": "a measured one from the Crystallography Open Database"}, "ground_state": {"method": "r²SCAN+rVV10", "program": "dft", "energy_above_hull_meV_per_atom": 0, "magnetic_order": "none"}, "notes_on_the_results": {"notes": ["Without the coupling, neither edge is a threefold level that lies clear of the other bands, so no split-off energy is given."]}, "run_times": {"this_property": ["r²SCAN single point, 2 runs (40 atoms): 11 s (24 k-points) and 22 s (90 k-points) on 16 vCPUs (AMD EPYC).", "r²SCAN single point with band energies, 3 runs (40 atoms, 24 k-points): from 10 s (bands at 10 k-points) to 30 s (bands at 57 k-points) on 16 vCPUs (AMD EPYC), summing to 67 s.", "r²SCAN+SOC single point with band energies (40 atoms, 24 k-points, with a search for the band edges over many further k-points): 47 s on 16 vCPUs (AMD EPYC).", "Together these used 39 vCPU-minutes."]}}